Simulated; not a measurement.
{"formula": "Cs3La2TbTe6", "space_group": "C2/m", "property": "band gap", "method": {"name": "HSE06, without phonons or spin–orbit coupling, but for the values that name the coupling", "program": "our DFT code", "known_error": "In our tests on six semiconductors with 4f electrons in the core, HSE06's gap was narrower than the measured one, mostly an edge of absorption, by 0.35 eV on average and by up to 0.6."}, "notes": ["HSE06's band edges were sought on its k-mesh, at points where the ground state's bands lie at or near their edges, and where its own levels pointed to a narrower gap. So a place that symmetry doesn't fix is usually taken from those bands, and is only rough.", "Real 4f levels can lie within the gap, and absorb light below it.", "Coordinates of k are in the reciprocal axes of the conventional cell.", "The remaining notes are on the crystal's structure and ground state.", "Tb is calculated as trivalent, with its 4f electrons held in the core, so their moment and levels are left out. Its PAW file is pslibrary's, regenerated with an added f projector that was set by agreement with VASP.", "The ground state's values with spin–orbit coupling are our DFT code's without it, plus the changes that VASP finds in r²SCAN, since our DFT code can't add it with our PAW files that hold 4f electrons in the core."], "caution": "The crystal's structure or ground state is in some doubt; see the notes after the results.", "values": {"band_gap_eV": 2.1, "gap_type": "indirect", "valence_top_at": "Γ", "conduction_bottom_at": "zone-boundary point k = (0, 1, 0)", "least_direct_gap_eV": 2.53, "least_direct_gap_at": "near k = (0.5, 0.34, −0.46)", "band_gap_with_spin_orbit_eV": 1.83, "least_direct_gap_with_spin_orbit_eV": 2.41}, "structure": {"cell": {"a": 8.063, "b": 13.965, "c": 9.257, "beta": 106.89}, "sites": [["Cs", "2a", 0, 0, 0], ["Cs", "4g", 0, 0.3299, 0], ["La", "4h", 0, 0.1663, 0.5], ["Tb", "2d", 0, 0.5, 0.5], ["Te", "4i", 0.2434, 0, 0.6975], ["Te", "8j", 0.2265, 0.3387, 0.6958]], "relaxed_in": "r²SCAN+rVV10", "starting_structure": "a calculated one from the Alexandria database"}, "ground_state": {"method": "r²SCAN+rVV10", "program": "our DFT code", "energy_above_hull_meV_per_atom": 4, "band_gap_eV": 1.78, "band_gap_with_spin_orbit_eV": 1.51, "magnetic_order_without_4f_moments": "none"}, "notes_on_the_results": {"notes": ["The gap with spin–orbit coupling is HSE06's, less the 0.27 eV that the coupling takes from the gap in VASP's r²SCAN on this structure. That is only an estimate, and may be too wide, since VASP's band edges weren't searched for. The least direct gap with it is estimated in the same way. The coupling can't be added in our DFT code, since our PAW files with 4f electrons in the core are only scalar-relativistic.", "The remaining notes are on the crystal's structure and ground state.", "The ground state's band edges weren't searched for again with spin–orbit coupling, so its gap with that may be too wide."]}, "run_times": {"this_property": ["Our DFT code, HSE06 single point with band energies (12 atoms, 3×3×3 k-mesh, bands at 7 k-points): 7.2 min on 16 vCPUs (Intel Xeon)."]}}